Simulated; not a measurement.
{"formula": "Mg3Ni2Ga", "space_group": "Fd-3m", "property": "relaxed structure and formation energy", "method": {"name": "r²SCAN", "program": "dft", "known_error": "On alloys and other crystals with few anions or none in our tests, it missed measured formation enthalpies by 0.05 eV per atom and volumes by 1.5% on average. Its competing phases and elements may have used one too. Put on one zero, their energies agreed within 0.13 meV per atom in nine of ten, but about one magnetic run in fifty ended in another state."}, "notes": ["A learned potential took the relaxation's first steps, and DFT finished it. No distortion of lower symmetry was looked for, except any that an order of spins or orbitals brings, so the crystal may be unstable against one.", "The hull is built from a list of measured and predicted phases of these elements, in the same method. Most of those were relaxed by a learned potential and then loosely by DFT, which in a few left the potential's cell as it was.", "In our tests the cohesive energies of 22 transition metals missed by 0.4 eV per atom on average, and a compound carries its elements' errors in proportion.", "The states at the Fermi level are averaged over about 0.1 eV.", "The formation energy is relative to hcp Mg, ferromagnetic fcc Ni and α-Ga.", "Our list of phases has no other structure of this formula, so none was compared."], "structure": {"origin_choice": 2, "cell": {"a": 11.414}, "sites": [["Mg", "48f", 0.4293, 0.125, 0.125], ["Ni", "32e", 0.2057, 0.2057, 0.2057], ["Ga", "16c", 0, 0, 0]], "relaxed_in": "r²SCAN", "before_relaxation": {"source": "a measured one from the Crystallography Open Database", "space_group": "Fd-3m", "origin_choice": 2, "cell": {"a": 11.489}, "sites": [["Mg", "48f", 0.4298, 0.125, 0.125], ["Ni", "32e", 0.2072, 0.2072, 0.2072], ["Ga", "16c", 0, 0, 0]]}}, "values": {"formation_energy_eV_per_atom": -0.298, "energy_above_hull_meV_per_atom": 0, "cohesive_energy_eV_per_atom": 3.18, "band_gap_eV": 0.0, "states_at_fermi_level_per_eV_per_atom": 0.42, "unenhanced_sommerfeld_coefficient_mJ_per_K2_per_mol_of_atoms": 0.98, "density_g_per_cm3": 4.65, "volume_Å3_per_atom": 15.49, "magnetic_order": "none", "dimensions_of_bonding": 3, "is_polar": false, "nearest_neighbours_Å": {"Ni–Ga": 2.45, "Mg–Ni": 2.75}, "neighbours": {"Mg": "4 Ni (2 at 2.75 and 2 at 2.87 Å), 2 Ga at 2.87 Å and 8 Mg (4 at 2.98 and 4 at 3.16 Å)", "Ni": "3 Ga at 2.45 Å, 3 Ni at 2.60 Å and 6 Mg (3 at 2.75 and 3 at 2.87 Å) [icosahedron]", "Ga": "6 Ni at 2.45 Å and 6 Mg at 2.87 Å [icosahedron]"}, "lowest_mixture_of_other_formulas": [{"formula": "Mg4Ni5Ga3", "space_group": "Amm2", "share_of_atoms": 0.5, "formation_energy_eV_per_atom": -0.355, "structure_is_from": "our own calculations"}, {"formula": "Mg2Ni3Ga", "space_group": "R-3m", "share_of_atoms": 0.25, "formation_energy_eV_per_atom": -0.326, "structure_is_from": "OQMD"}, {"formula": "Mg", "share_of_atoms": 0.25}], "energy_above_that_mixture_meV_per_atom": -38}, "measured": ["Measured at an unlisted temperature: a = 11.489 Å (Pavlyuk et al., Acta Crystallographica B, 2020; COD 2108618). The relaxed volume is 1.9% smaller. In the measured cell, the relaxed fractional coordinates put every atom within 0.03 Å of its measured place.", "Measured: volume 15.80 Å³/atom (293 K, diffraction)."], "notes_on_the_results": {"notes": ["The relaxed crystal is itself among the listed phases, and the Materials Project or the COD lists a sample in its space group.", "No lower state came from starting with parallel spins."]}, "run_times": {"relaxation_and_ground_state": ["The learned potential PET-OMat, first guess at the structure, which DFT may not use (24 atoms): 7 s on 4 vCPUs (AMD EPYC).", "r²SCAN single point, 3 runs (24 atoms): from 20 s (5×5×5 k-mesh, light settings) to 32 s (6×6×6 k-mesh) on 4 vCPUs (AMD EPYC), summing to 80 s.", "r²SCAN single point, 2 runs (24 atoms, 5×5×5 k-mesh, spin-polarised, light settings): 7 to 9 s each on 16 vCPUs (AMD EPYC).", "r²SCAN relaxation (24 atoms, 5×5×5 k-mesh, 6 steps): 12 s on 16 vCPUs (AMD EPYC).", "r²SCAN single point with band energies (24 atoms, 5×5×5 k-mesh, bands at 29 k-points): 11 s on 16 vCPUs (AMD EPYC).", "Together these used 16 vCPU-minutes."]}}